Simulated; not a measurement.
{"material": "RuAl(110) on Zr-ended SrZrO₃(010) (orthorhombic perovskite structure)", "family": "metal films on oxides and halides", "design": {"metal": "RuAl(110)", "substrate": "SrZrO3(010):Zr"}, "interface": "RuAl(110) on Zr-ended SrZrO₃(010) (orthorhombic perovskite structure)", "metal_structure": "caesium chloride", "model": "A clean film on a clean face, at 0 K. It is strained to a common cell with at least six of its atoms to a layer, and never to a smaller one or a multiple of that, even where the two lattices match, so it usually meets the face at many different sites. The work of adhesion is the work to part them, or twice the metal's surface energy if that is less. The contact angle follows from it by the Young–Dupré equation.", "method": "r²SCAN+rVV10 with PAW at 450 eV, in the DFT code. The learned potential PET-MAD searched for the face's reconstruction and the film's placing, and DFT relaxed the lowest that it found, with the ceramic's lower half held and the film's outer layers rigid. There is no dipole correction. Each material's crystal and surface energy, and an insulator's band edges, were calculated once beforehand, and aren't among this design's timed runs.", "check_against_measurements": {"summary": "The work of adhesion was compared with published wetting, mostly read at second hand (Harding 1970, Ogino 1973, Li 1992, Gladkikh 2015, and others). Nearly all is of liquid drops, whose works were divided by 0.78, the median ratio of the liquids' measured tensions to the calculated surface energies. On 46 pairs, changes were 0.73 J/m² off, against 0.84 for predicting none, but changes of substrate alone were no better than predicting none, and Fe, Co and Ni on silica came out about 1 J/m² too low. So the least change is supported only for a change of metal. A single contact angle, fitted to all pairs, does better, at 0.60. Pairs that reacted in the laboratory were left out, though some are allowed here, such as Ti on MgO. The angle was not scored, and the height and the barrier are unchecked. Three pairs that were found later, on Y₂O₃ and BaTiO₃, were missed by 0.4 to 0.6 J/m², and leave those figures nearly as they are. Only 16 of the listed crystals were compared, so the rest are unchecked, as are films of Sb, Bi and compounds.", "properties": {"work of adhesion": {"bar": "missed, with an error in a change of 0.73 J/m² where at most 0.45 was allowed, and 73% of signs right where 80% were needed", "least_change_taken_as_resolved": "0.8 J/m²"}}, "failed": {"a work of adhesion's change between two substrates": "an error in a change of 0.68 J/m², against a bar of 0.45 and 0.60 for predicting no change"}}, "warnings": ["This face's ending names its highest atoms, or an ionic crystal's highest cation, which needn't make up its whole outer plane.", "The film is perfectly ordered, and none of its elements is let gather at a face. Its contact angle is only formal."], "work_of_adhesion_J_per_m2": 1.44, "work_to_part_J_per_m2": 1.44, "work_to_part_before_sides_relax_J_per_m2": 2.56, "work_to_part_by_PET_MAD_J_per_m2": 1.18, "given_back_as_sides_relax_J_per_m2": {"film": 0.26, "ceramic": 0.85}, "contact_angle_degrees": 118, "metal_surface_energy_J_per_m2": 2.7, "ceramic_surface_energy_mean_of_both_faces_J_per_m2": 1.45, "first_layer_above_highest_ceramic_atom_angstrom": 1.62, "first_layer_to_nearest_ceramic_atom": {"Al–Sr": {"least_angstrom": 4.32, "mean_angstrom": 4.86, "film_atoms": 8, "film_atoms_near_the_least": 4, "near_means_within_angstrom": 0.35}, "Al–O": {"least_angstrom": 1.9, "mean_angstrom": 2.66, "film_atoms": 8, "film_atoms_near_the_least": 4, "near_means_within_angstrom": 0.35}, "Al–Zr": {"least_angstrom": 2.82, "mean_angstrom": 3.05, "film_atoms": 8, "film_atoms_near_the_least": 6, "near_means_within_angstrom": 0.35}, "Ru–Sr": {"least_angstrom": 4.67, "mean_angstrom": 4.79, "film_atoms": 8, "film_atoms_near_the_least": 8, "near_means_within_angstrom": 0.35}, "Ru–O": {"least_angstrom": 2.16, "mean_angstrom": 2.62, "film_atoms": 8, "film_atoms_near_the_least": 4, "near_means_within_angstrom": 0.35}, "Ru–Zr": {"least_angstrom": 2.76, "mean_angstrom": 2.98, "film_atoms": 8, "film_atoms_near_the_least": 6, "near_means_within_angstrom": 0.35}}, "in_the_top_angstrom_of_a_cell_of_the_bare_face": "4 O and 2 Zr", "area_angstrom2": 100.9, "film_principal_strains": [0.0289, -0.0218], "angle_as_laid_between_film_shortest_in_plane_bond_and_face_shortest_repeat_degrees": 33.9, "k_mesh": [4, 2, 1], "electron_barrier_with_HSE06_edges_eV": 1.82, "ceramic_HSE06_gap_on_its_mesh_eV": 5.34, "barrier_range_over_the_middle_atoms_eV": 0.57, "barrier_definition": "The bulk's HSE06 conduction edge, lined up on the electrostatic potential at the slab's middle atoms, less the slab's r²SCAN+rVV10 Fermi level. The range is the span of those atoms' line-ups. That span is between single sites of a thin, relaxed slab, and isn't the mean's error. In 173 test designs the innermost atoms alone moved the mean by at most about 0.25 eV.", "bulk_HSE06_and_r2SCAN_edges_seconds_on_16_CPUs": 61, "crystals": ["SrZrO₃ is indexed in Pnma, with a = 5.824 Å, b = 8.187 Å, c = 5.776 Å, as DFT relaxed it. It started from the Crystallography Open Database's entry 1528398, which PET-MAD relaxed first.", "RuAl is indexed in Pm-3m, with a = 2.977 Å, as DFT relaxed it. It started from the Crystallography Open Database's entry 1527371, which PET-MAD relaxed first."], "structure_relaxed_by_PET_MAD": {"cell_angstrom": [[0.0, 5.824, 0.0], [-17.328, 0.0, 0.0], [0.0, 0.0, 25.909]], "elements": ["Sr", "Sr", "Sr", "Sr", "Sr", "Sr", "O", "O", "O", "O", "O", "O", "O", "O", "O", "O", "O", "O", "Zr", "Zr", "Zr", "Zr", "Zr", "Zr", "O", "O", "O", "O", "O", "O", "Sr", "Sr", "Sr", "Sr", "Sr", "Sr", "O", "O", "O", "O", "O", "O", "O", "O", "O", "O", "O", "O", "Zr", "Zr", "Zr", "Zr", "Zr", "Zr", "O", "O", "O", "O", "O", "O", "Al", "Al", "Al", "Al", "Al", "Al", "Al", "Al", "Ru", "Ru", "Ru", "Ru", "Ru", "Ru", "Ru", "Ru", "Al", "Al", "Al", "Al", "Al", "Al", "Al", "Al", "Ru", "Ru", "Ru", "Ru", "Ru", "Ru", "Ru", "Ru", "Al", "Al", "Al", "Al", "Al", "Al", "Al", "Al", "Ru", "Ru", "Ru", "Ru", "Ru", "Ru", "Ru", "Ru", "Al", "Al", "Al", "Al", "Al", "Al", "Al", "Al", "Ru", "Ru", "Ru", "Ru", "Ru", "Ru", "Ru", "Ru"], "positions_angstrom": [[-8.565, 0.253, 5.641], [-2.788, 0.253, 5.641], [-14.341, 0.253, 5.641], [-11.652, 3.165, 5.641], [-5.876, 3.165, 5.641], [-0.1, 3.165, 5.641], [-8.253, 2.742, 5.5], [-2.477, 2.742, 5.5], [-14.029, 2.742, 5.5], [-6.187, 5.655, 5.5], [-0.411, 5.655, 5.5], [-11.963, 5.655, 5.5], [-9.859, 4.632, 7.201], [-4.083, 4.632, 7.201], [-15.635, 4.632, 7.201], [-10.357, 1.72, 7.201], [-4.581, 1.72, 7.201], [-16.133, 1.72, 7.201], [-8.67, 2.943, 7.485], [-2.894, 2.943, 7.485], [-14.446, 2.943, 7.485], [-11.546, 0.031, 7.485], [-5.77, 0.031, 7.485], [-17.322, 0.031, 7.485], [-7.43, 1.245, 7.846], [-1.654, 1.245, 7.846], [-13.206, 1.245, 7.846], [-7.01, 4.157, 7.846], [-1.234, 4.157, 7.846], [-12.786, 4.157, 7.846], [-8.579, 5.642, 9.539], [-2.894, 5.673, 9.655], [-14.43, 5.656, 9.567], [-5.767, 2.762, 9.653], [-0.087, 2.727, 9.541], [-11.558, 2.742, 9.568], [-9.166, 3.05, 9.62], [-3.281, 2.951, 9.576], [-14.944, 3.063, 9.629], [-11.049, 0.151, 9.627], [-5.379, 0.037, 9.575], [-16.824, 0.136, 9.619], [-7.235, 4.269, 11.081], [-1.314, 4.245, 11.188], [-12.8, 4.274, 11.098], [-7.344, 1.336, 11.184], [-1.425, 1.354, 11.086], [-13.19, 1.362, 11.097], [-11.666, 5.879, 11.582], [-5.807, 5.682, 11.596], [-17.398, 5.731, 11.628], [-8.589, 2.825, 11.632], [-2.858, 2.768, 11.599], [-14.323, 2.969, 11.581], [-10.486, 1.926, 12.002], [-4.25, 1.229, 11.755], [-15.948, 1.943, 12.476], [-10.043, 4.84, 12.468], [-4.411, 4.142, 11.758], [-15.495, 4.848, 12.001], [-10.797, 2.271, 13.854], [-6.467, 2.426, 14.163], [-2.229, 2.416, 14.336], [-15.179, 2.272, 14.179], [-10.801, 5.183, 14.177], [-6.43, 5.327, 14.336], [-2.189, 5.338, 14.162], [-15.183, 5.186, 13.852], [-13.057, 3.746, 14.113], [-8.564, 3.929, 14.103], [-4.329, 3.956, 13.878], [-0.138, 3.795, 14.104], [-12.924, 0.835, 14.112], [-8.519, 0.885, 14.106], [-4.33, 1.043, 13.877], [-0.095, 1.02, 14.103], [-13.013, 2.344, 16.203], [-8.63, 2.378, 16.154], [-4.33, 2.413, 16.134], [-0.014, 2.399, 16.234], [-12.975, 5.256, 16.202], [-8.645, 5.31, 16.233], [-4.329, 5.325, 16.134], [-0.029, 5.29, 16.155], [-10.805, 3.764, 16.158], [-6.463, 3.837, 16.255], [-2.21, 3.876, 16.26], [-15.178, 3.83, 16.149], [-10.81, 0.916, 16.15], [-6.45, 0.962, 16.261], [-2.196, 0.926, 16.254], [-15.183, 0.852, 16.157], [-10.828, 2.376, 18.304], [-6.496, 2.376, 18.304], [-2.164, 2.376, 18.304], [-15.16, 2.376, 18.304], [-10.828, 5.288, 18.304], [-6.496, 5.288, 18.304], [-2.164, 5.288, 18.304], [-15.16, 5.288, 18.304], [-12.994, 3.832, 18.304], [-8.662, 3.832, 18.304], [-4.33, 3.832, 18.304], [0.002, 3.832, 18.304], [-12.994, 0.92, 18.304], [-8.662, 0.92, 18.304], [-4.33, 0.92, 18.304], [0.002, 0.92, 18.304], [-12.994, 2.376, 20.409], [-8.662, 2.376, 20.409], [-4.33, 2.376, 20.409], [0.002, 2.376, 20.409], [-12.994, 5.288, 20.409], [-8.662, 5.288, 20.409], [-4.33, 5.288, 20.409], [0.002, 5.288, 20.409], [-10.828, 3.832, 20.409], [-6.496, 3.832, 20.409], [-2.164, 3.832, 20.409], [-15.16, 3.832, 20.409], [-10.828, 0.92, 20.409], [-6.496, 0.92, 20.409], [-2.164, 0.92, 20.409], [-15.16, 0.92, 20.409]]}, "structure_relaxed_by_DFT": {"cell_angstrom": [[0.0, 5.824, 0.0], [-17.328, 0.0, 0.0], [0.0, 0.0, 25.909]], "elements": ["Sr", "Sr", "Sr", "Sr", "Sr", "Sr", "O", "O", "O", "O", "O", "O", "O", "O", "O", "O", "O", "O", "Zr", "Zr", "Zr", "Zr", "Zr", "Zr", "O", "O", "O", "O", "O", "O", "Sr", "Sr", "Sr", "Sr", "Sr", "Sr", "O", "O", "O", "O", "O", "O", "O", "O", "O", "O", "O", "O", "Zr", "Zr", "Zr", "Zr", "Zr", "Zr", "O", "O", "O", "O", "O", "O", "Al", "Al", "Al", "Al", "Al", "Al", "Al", "Al", "Ru", "Ru", "Ru", "Ru", "Ru", "Ru", "Ru", "Ru", "Al", "Al", "Al", "Al", "Al", "Al", "Al", "Al", "Ru", "Ru", "Ru", "Ru", "Ru", "Ru", "Ru", "Ru", "Al", "Al", "Al", "Al", "Al", "Al", "Al", "Al", "Ru", "Ru", "Ru", "Ru", "Ru", "Ru", "Ru", "Ru", "Al", "Al", "Al", "Al", "Al", "Al", "Al", "Al", "Ru", "Ru", "Ru", "Ru", "Ru", "Ru", "Ru", "Ru"], "positions_angstrom": [[-8.565, 0.253, 5.641], [-2.788, 0.253, 5.641], [-14.341, 0.253, 5.641], [-11.652, 3.165, 5.641], [-5.876, 3.165, 5.641], [-0.1, 3.165, 5.641], [-8.253, 2.742, 5.5], [-2.477, 2.742, 5.5], [-14.029, 2.742, 5.5], [-6.187, 5.655, 5.5], [-0.411, 5.655, 5.5], [-11.963, 5.655, 5.5], [-9.859, 4.632, 7.201], [-4.083, 4.632, 7.201], [-15.635, 4.632, 7.201], [-10.357, 1.72, 7.201], [-4.581, 1.72, 7.201], [-16.133, 1.72, 7.201], [-8.67, 2.943, 7.485], [-2.894, 2.943, 7.485], [-14.446, 2.943, 7.485], [-11.546, 0.031, 7.485], [-5.77, 0.031, 7.485], [-17.322, 0.031, 7.485], [-7.43, 1.245, 7.846], [-1.654, 1.245, 7.846], [-13.206, 1.245, 7.846], [-7.01, 4.157, 7.846], [-1.234, 4.157, 7.846], [-12.786, 4.157, 7.846], [-8.581, 5.64, 9.525], [-2.892, 5.668, 9.624], [-14.424, 5.648, 9.574], [-5.772, 2.756, 9.624], [-0.082, 2.728, 9.523], [-11.568, 2.736, 9.575], [-9.178, 3.053, 9.603], [-3.303, 2.94, 9.564], [-14.944, 3.045, 9.62], [-11.048, 0.132, 9.62], [-5.362, 0.028, 9.564], [-16.813, 0.141, 9.603], [-7.223, 4.261, 11.048], [-1.326, 4.255, 11.134], [-12.801, 4.252, 11.133], [-7.338, 1.341, 11.137], [-1.44, 1.35, 11.046], [-13.19, 1.341, 11.129], [-11.645, 5.87, 11.572], [-5.812, 5.676, 11.571], [-17.41, 5.737, 11.6], [-8.582, 2.824, 11.599], [-2.85, 2.764, 11.571], [-14.347, 2.956, 11.571], [-10.473, 1.921, 11.95], [-4.259, 1.232, 11.759], [-15.952, 1.888, 12.477], [-10.032, 4.81, 12.478], [-4.402, 4.144, 11.759], [-15.524, 4.826, 11.954], [-10.787, 2.27, 13.794], [-6.477, 2.425, 14.191], [-2.251, 2.418, 14.347], [-15.174, 2.279, 14.178], [-10.814, 5.192, 14.177], [-6.407, 5.329, 14.348], [-2.181, 5.337, 14.191], [-15.198, 5.18, 13.795], [-13.05, 3.753, 14.116], [-8.561, 3.952, 14.114], [-4.333, 3.961, 13.906], [-0.147, 3.784, 14.126], [-12.936, 0.843, 14.117], [-8.51, 0.869, 14.124], [-4.325, 1.049, 13.907], [-0.098, 1.041, 14.116], [-13.019, 2.35, 16.225], [-8.624, 2.374, 16.168], [-4.335, 2.41, 16.163], [-0.012, 2.4, 16.253], [-12.968, 5.262, 16.225], [-8.648, 5.312, 16.253], [-4.324, 5.323, 16.164], [-0.036, 5.287, 16.169], [-10.796, 3.762, 16.154], [-6.468, 3.835, 16.253], [-2.203, 3.87, 16.264], [-15.178, 3.846, 16.158], [-10.81, 0.934, 16.157], [-6.456, 0.958, 16.264], [-2.191, 0.923, 16.253], [-15.192, 0.849, 16.155], [-10.828, 2.376, 18.302], [-6.495, 2.376, 18.302], [-2.163, 2.376, 18.302], [-15.16, 2.376, 18.302], [-10.828, 5.289, 18.302], [-6.495, 5.289, 18.302], [-2.163, 5.289, 18.302], [-15.16, 5.289, 18.302], [-12.994, 3.833, 18.302], [-8.661, 3.833, 18.302], [-4.329, 3.833, 18.302], [0.003, 3.833, 18.302], [-12.994, 0.92, 18.302], [-8.661, 0.92, 18.302], [-4.329, 0.92, 18.302], [0.003, 0.92, 18.302], [-12.994, 2.376, 20.407], [-8.661, 2.376, 20.407], [-4.329, 2.376, 20.407], [0.003, 2.376, 20.407], [-12.994, 5.289, 20.407], [-8.661, 5.289, 20.407], [-4.329, 5.289, 20.407], [0.003, 5.289, 20.407], [-10.828, 3.833, 20.407], [-6.495, 3.833, 20.407], [-2.163, 3.833, 20.407], [-15.16, 3.833, 20.407], [-10.828, 0.92, 20.407], [-6.495, 0.92, 20.407], [-2.163, 0.92, 20.407], [-15.16, 0.92, 20.407]]}, "notes_on_the_results": {"warnings": ["The ceramic's top, from which the height is taken, is at its highest O, and 0.62 Å above the bare face's. Of the atoms in its outer 1 Å, 4 of 12 O have risen by 0.14 to 0.62 Å and 6 of 12 O have sunk by 0.18 to 0.26 Å. The rest have kept their heights within 0.1 Å."]}, "run_times": ["search of a film's placings with PET-MAD (124 atoms): 109 s on 16 vCPUs (AMD EPYC).", "r²SCAN+rVV10 relaxation of a slab, 5 runs (60 to 124 atoms): 54 to 357 s each on 16 vCPUs (AMD EPYC, Intel Xeon).", "r²SCAN+rVV10 levels of a slab (124 atoms): 84 s on 16 vCPUs (Intel Xeon)."]}